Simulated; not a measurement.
{"formula": "Ti3TaNb4", "space_group": "Immm", "property": "plasma frequency and Fermi velocity", "method": {"name": "r²SCAN", "program": "The DFT code and BoltzTraP2 26.3.1", "known_error": "In our tests on 28 metals, its plasma frequencies missed the measured ones by 13% in the median and were mostly too high, most of all in the magnets Fe and FeSn, at 1.7 and 2.6 times the measured."}, "notes": ["BoltzTraP2 interpolated the bands from 1734 irreducible k-points. The sums over the Fermi surface are at 300 K, without spin–orbit coupling. The plasma frequency is Drude's, unscreened. All electrons are taken to have one mean free path λ, which isn't calculated. Correlations that make electrons heavier are left out.", "These are the figures of the magnetic order that is given, and can change much with that order.", "The remaining notes are on the crystal's structure and ground state.", "r²SCAN can give a metal moments that are too large, or that the real one lacks, and can choose the wrong order."], "structure": {"cell": {"a": 4.714, "b": 4.548, "c": 13.23}, "sites": [["Ti", "2a", 0, 0, 0], ["Ti", "4j", 0.5, 0, 0.3763], ["Ta", "2c", 0.5, 0.5, 0], ["Nb", "4i", 0, 0, 0.253], ["Nb", "4j", 0.5, 0, 0.1295]], "relaxed_in": "r²SCAN", "starting_structure": "a calculated one from the Alexandria database"}, "values": {"plasma_frequency_eV": 5.19, "rms_fermi_velocity_1e5_m_per_s": 3.68, "resistivity_times_mean_free_path_1e-16_ohm_m2": 7.11, "lowest_plasma_frequency_eV": 4.13, "highest_plasma_frequency_eV": 5.68, "resistivity_times_mean_free_path_along_best_axis_1e-16_ohm_m2": 5.88, "resistivity_times_mean_free_path_along_worst_axis_1e-16_ohm_m2": 11.2, "spin_polarisation_of_current_percent": 19}, "ground_state": {"method": "r²SCAN", "program": "dft", "energy_above_hull_meV_per_atom": 44, "magnetic_order": "ferromagnetic"}, "notes_on_the_results": {"notes": ["The plasma frequency is 5.68 eV along a, 5.61 along b and 4.13 along c, with a root mean square of 5.19.", "The resistivity times λ is 5.88 × 10⁻¹⁶ Ω m² along a, 6.14 along b and 11.2 along c, with a harmonic mean of 7.11.", "The mean plasma frequency is 4.01 eV for the majority spin and 3.30 eV for the minority spin, which add in squares. In these sums the two spins have 0.75 and 0.60 states per eV and atom, with root-mean-square velocities of 3.80 and 3.51 × 10⁵ m/s. With one relaxation time, the current's spin polarisation is 19%, in favour of the majority spin."]}, "run_times": {"this_property": ["r²SCAN single point with band energies, 9 runs (8 atoms, 648 k-points, spin-polarised): from 15 s (bands at 578 k-points) to 46 s (bands at 320 k-points) on 16 vCPUs, summing to 4.8 min.", "BoltzTraP2, band interpolation and Boltzmann transport, 4 runs (8 atoms, 19 bands): from 7 s (98 irreducible k-points) to 26 s (1,734 irreducible k-points) on 4 vCPUs (AMD EPYC), summing to 49 s.", "Together these used 81 vCPU-minutes."]}}